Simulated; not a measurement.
{"formula": "YSc2Rh", "space_group": "Cmcm", "property": "relaxed structure and formation energy", "method": {"name": "r²SCAN", "program": "dft", "known_error": "On alloys and other crystals with few anions or none in our tests, it missed measured formation enthalpies by 0.05 eV per atom and volumes by 1.5% on average. Its competing phases and elements may have used any of our builds. Put on one zero, their energies agreed within 0.13 meV per atom in nine of ten, but about one magnetic run in fifty ended in another state."}, "notes": ["A learned potential took the relaxation's first steps, and DFT finished it. No distortion of lower symmetry was looked for, except any that an order of spins or orbitals brings, so the crystal may be unstable against one.", "The hull is built from a list of measured and predicted phases of these elements, in the same method. Most of those were relaxed by a learned potential and then loosely by DFT, which in a few left the potential's cell as it was.", "In our tests the cohesive energies of 22 transition metals missed by 0.4 eV per atom on average, and a compound carries its elements' errors in proportion.", "The states at the Fermi level are averaged over about 0.1 eV.", "The formation energy is relative to hcp Y (ferromagnetic in r²SCAN, unlike the real metal; the moments lower that metal by about 40 meV per Y atom), hcp Sc (ferromagnetic in r²SCAN, unlike the real metal; the moments lower that metal by about 40 meV per Sc atom) and fcc Rh."], "caution": "Some of these results are doubtful; see the notes after them.", "values": {"formation_energy_eV_per_atom": -0.516, "energy_above_hull_meV_per_atom": 37, "cohesive_energy_eV_per_atom": 4.92, "band_gap_eV": 0.0, "states_at_fermi_level_per_eV_per_atom": 1.06, "unenhanced_sommerfeld_coefficient_mJ_per_K2_per_mol_of_atoms": 2.5, "density_g_per_cm3": 5.04, "volume_Å3_per_atom": 23.19, "magnetic_order": "ferromagnetic", "kind_of_order_is_decided_in_this_method": false, "net_moment_μB_per_formula_unit": 0.94, "dimensions_of_bonding": 3, "is_polar": false, "nearest_neighbours_Å": {"Sc–Rh": 2.69, "Y–Rh": 2.94}, "neighbours": {"Y": "3 Rh (2 at 2.94 and 1 at 3.56 Å, the nearest two 79° apart), 10 Sc (4 at 3.40, 4 at 3.45 and 2 at 3.75 Å) and 2 Y at 3.73 Å", "Sc": "3 Rh (2 at 2.69 and 1 at 2.99 Å), 4 Sc (1 at 3.17, 2 at 3.26 and 1 at 3.57 Å) and 4 Y (2 at 3.40 and 2 at 3.45 Å)", "Rh": "6 Sc (4 at 2.69 and 2 at 2.99 Å) and 3 Y (2 at 2.94 and 1 at 3.56 Å)"}, "shortest_distances_of_other_pairs_Å": {"Rh–Rh": 3.73}, "lowest_mixture_of_other_formulas": [{"formula": "Sc11Rh4", "space_group": "Fm-3m", "share_of_atoms": 0.536, "formation_energy_eV_per_atom": -0.601, "structure_is_by_analogy": true}, {"formula": "YScRh", "space_group": "Pnma", "share_of_atoms": 0.321, "formation_energy_eV_per_atom": -0.72, "structure_is_by_analogy": true}, {"formula": "Y", "share_of_atoms": 0.143}], "energy_above_that_mixture_meV_per_atom": 37}, "structure": {"cell": {"a": 3.729, "b": 11.666, "c": 8.528}, "sites": [["Y", "4c", 0, 0.0632, 0.25], ["Sc", "8f", 0, 0.3543, 0.0644], ["Rh", "4c", 0, 0.7585, 0.25]], "relaxed_in": "r²SCAN", "before_relaxation": {"source": "a calculated one from the Alexandria database", "space_group": "Cmcm", "cell": {"a": 3.72, "b": 11.532, "c": 8.621}, "sites": [["Y", "4c", 0, 0.0641, 0.25], ["Sc", "8f", 0, 0.3573, 0.064], ["Rh", "4c", 0, 0.7594, 0.25]]}}, "notes_on_the_results": {"notes": ["A rougher run with slight opposed spins ended close enough in energy to parallel spins that those may not be the lowest, so the kind of order isn't decided.", "In a separate calculation of its elastic constants at 0 K, a strain lowered the structure's energy, so it came out mechanically unstable. These values are for it undistorted.", "Another structure of this formula, one from Alexandria in space group Pnma, lies 14 meV per atom below the crystal. That structure has a formation energy of −0.531 eV per atom and 23.2 Å³ per atom, and is listed with 16 atoms in its primitive cell. On its own mesh of k-points, that structure's gap is zero in r²SCAN.", "DFT often gives a metal weak moments that the real one lacks, so this one's may not be real."]}, "run_times": {"relaxation_and_ground_state": ["The learned potential PET-MAD, first guess at the structure, which DFT may not use (8 atoms): 12 s on 4 vCPUs (AMD EPYC).", "r²SCAN single point, 9 runs (8 atoms): from 12 s (288 k-points, light settings) to 66 s (288 k-points, spin-polarised, light settings) on 4 vCPUs, summing to 4.5 min.", "r²SCAN single point, 2 runs (8 atoms, spin-polarised): 19 s (540 k-points) and 25 s (288 k-points, light settings) on 16 vCPUs (AMD EPYC).", "r²SCAN relaxation, 2 runs (8 atoms, 240 k-points): 10 s (6 steps) and 27 s (spin-polarised, 7 steps) on 16 vCPUs (AMD EPYC).", "r²SCAN single point with band energies (8 atoms, 540 k-points, bands at 217 k-points, spin-polarised): 24 s on 16 vCPUs (AMD EPYC).", "Together these used 47 vCPU-minutes."]}}